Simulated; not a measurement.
{"formula": "Sr(NO3)2", "space_group": "Pa-3", "property": "large polarons", "method": {"name": "r²SCAN, by Fröhlich's model and Feynman's solution of it, from the band masses, the Born charges and the vibrations at Γ", "program": "dft", "known_error": "In our tests on six simple semiconductors and halides, the electrons' coupling lay within 20% of the value that follows from measurements in five (listed by Devreese, arXiv:cond-mat/0004497) and was half of it in CuCl (whose measured phonon we took from memory), and holes, edges of d or f bands and compounds of Pb, Bi or Po weren't tested."}, "notes": ["Masses are in electron masses, at the polar phonons' energy from each band edge, and α is the Fröhlich coupling. The model leaves out short-range forces, which can trap a carrier whatever its α.", "The remaining notes are on the crystal's structure and ground state.", "The gap in r²SCAN is typically 20 to 30% too narrow, by our tests."], "values": {"electron_frohlich_coupling": 17.6, "electron_polaron_binding_meV": null, "electron_polaron_mass_m_e": null, "hole_frohlich_coupling": 13.9, "hole_polaron_binding_meV": null, "hole_polaron_mass_m_e": null, "mean_longitudinal_polar_phonon_meV": 36}, "structure": {"cell": {"a": 7.767}, "sites": [["Sr", "4a", 0, 0, 0], ["N", "8c", 0.3412, 0.3412, 0.3412], ["O", "24d", 0.0273, 0.7296, 0.7806]], "relaxed_in": "r²SCAN", "starting_structure": "a measured one from the Crystallography Open Database"}, "ground_state": {"method": "r²SCAN", "program": "dft", "energy_above_hull_meV_per_atom": 0, "magnetic_order": "none"}, "notes_on_the_results": {"notes": ["ε∞ is 2.47 and ε₀ is 5.63, and 1/ε∞ − 1/ε₀, as a mean over directions, is 0.227. The longitudinal polar modes that screen most lie between 17 and 184 meV. One mean stands for them only roughly.", "Electrons, at Γ: the conductivity mass is 17, and α uses ⟨√m⟩² = 13, over 3 bands. Summed over the polar modes, α is 17.65, and with a mean phonon of 36 meV the length √(ħ/2mω) is 2.8 Å. The polaron is bound by 1280 meV, and its mass is 28000. The bands' mixing, which is left out, would make the polaron heavier. By direction and band, the masses run from about 6.7 to 30 or more, so one mass stands for them only roughly. The polaron's binding and mass count as no value, since so strongly coupled a carrier may well trap itself and hop, which a large polaron's model doesn't describe. Many carriers would lie further from the edge than the band was followed, so the conductivity mass and the polaron's mass are rough.", "Holes, at Γ: the conductivity mass is 9.1, and α uses ⟨√m⟩² = 8.3, over 3 bands. Summed over the polar modes, α is 13.90, and with a mean phonon of 36 meV the length √(ħ/2mω) is 3.6 Å. The polaron is bound by 832 meV, and its mass is 5100. The bands' mixing, which is left out, would make the polaron heavier. By direction and band, the masses run from about 3.0 to 43 or more, so one mass stands for them only roughly. The polaron's binding and mass count as no value, since so strongly coupled a carrier may well trap itself and hop, which a large polaron's model doesn't describe. Many carriers would lie further from the edge than the band was followed, so the conductivity mass and the polaron's mass are rough.", "Each band within 0.12 eV of an edge is calculated out to 0.4 Å⁻¹ from it, and interpolated smoothly between the calculated directions. The conductivity mass is from the carriers' mean squared speed in those bands, by Boltzmann's weights. Their kT is set to two fifths of the phonons' energy, so that a parabolic band's current would be carried at that energy.", "For the coupling and the range of masses, a band is taken as a parabola in each direction, which understates α and the polaron's mass where it flattens further out. Where it doesn't reach the phonons' energy, the parabola is fitted where it comes nearest to that, and is rough. In the coupling, a split-off band counts by its Boltzmann factor at 300 K, or is left out if it's over 0.04 eV away and flat in some direction. A polaron's mass is the conductivity mass times the factor that Feynman's whole solution gives for the ellipsoid that best fits its band."]}, "run_times": {"this_property": ["r²SCAN DFPT Γ-point phonons, permittivity and Born charges with their ground state (36 atoms, 3×3×3 k-mesh, 3×3×3 k-mesh for the density and further k-points of its own for the field's response): 47 s on 16 vCPUs (AMD EPYC).", "r²SCAN single point with band energies (36 atoms, 3×3×3 k-mesh, bands at 56 k-points): 14 s on 16 vCPUs (AMD EPYC).", "Together these used 16 vCPU-minutes."]}}